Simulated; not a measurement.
{"formula": "Sr2Ti6O11N2", "space_group": "Cm", "property": "elastic stiffness", "method": {"name": "r²SCAN, from the stresses under strains of about 1% with the atoms relaxed, at 0 K", "program": "dft", "known_error": "In our tests of r²SCAN on semiconductors and insulators without moments, the bulk modulus was typically 6% from the measured one (167 crystals), and the shear modulus 4%, mostly too high (57)."}, "notes": ["The constants are the independent ones, in Voigt's notation, with x along a and y in the plane of a and b.", "The first three moduli are a polycrystal's, as Hill's means of Reuss's and Voigt's bounds, and they give the sound speeds and the Debye temperature. The hydrostatic bulk modulus is a single crystal's, in the limit of zero pressure. The minimum conductivity is Cahill's estimate of what vibrations alone would carry in the same solid fully disordered, at high temperature, and isn't the crystal's.", "An elastically stable crystal can still have unstable vibrations.", "The remaining notes are on the crystal's structure and ground state.", "The gap in r²SCAN is typically 20 to 30% too narrow, by our tests."], "structure": {"cell": {"a": 14.982, "b": 3.824, "c": 9.261, "beta": 99.4}, "sites": [["Sr", "2a", 0, 0, 0], ["Sr", "2a", 0.0927, 0, 0.5422], ["Ti", "2a", 0.3088, 0, 0.0265], ["Ti", "2a", 0.3742, 0, 0.3619], ["Ti", "2a", 0.4179, 0, 0.69], ["Ti", "2a", 0.663, 0, 0.8671], ["Ti", "2a", 0.7057, 0, 0.2225], ["Ti", "2a", 0.7765, 0, 0.5583], ["O", "2a", 0.178, 0, 0.9127], ["O", "2a", 0.2421, 0, 0.2177], ["O", "2a", 0.3761, 0, 0.8826], ["O", "2a", 0.4119, 0, 0.1729], ["O", "2a", 0.4773, 0, 0.5007], ["O", "2a", 0.5388, 0, 0.8021], ["O", "2a", 0.6045, 0, 0.0955], ["O", "2a", 0.6681, 0, 0.4005], ["O", "2a", 0.7801, 0, 0.0332], ["O", "2a", 0.8447, 0, 0.3562], ["O", "2a", 0.9062, 0, 0.6873], ["N", "2a", 0.3072, 0, 0.5422], ["N", "2a", 0.6985, 0, 0.6906]], "relaxed_in": "r²SCAN", "starting_structure": "a calculated one from the Materials Project"}, "values": {"bulk_modulus_GPa": 141, "shear_modulus_GPa": 64.4, "young_modulus_GPa": 168, "poisson_ratio": 0.3, "elastically_stable": true, "elastic_constants_GPa": {"C11": 173, "C12": 114, "C13": 80.5, "C22": 322, "C23": 94.3, "C33": 267, "C44": 80.2, "C55": 43.2, "C66": 62.8, "C15": 10.3, "C25": 11.3, "C35": 16.1, "C46": 19.7}, "density_g_per_cm3": 4.23, "hydrostatic_bulk_modulus_GPa": 134, "bulk_modulus_bounds_GPa": [134, 149], "shear_modulus_bounds_GPa": [60.0, 68.8], "universal_anisotropy_index": 0.84, "bulk_over_shear_modulus": 2.19, "young_moduli_along_x_y_z_GPa": [123, 239, 220], "linear_compressibilities_along_x_y_z_per_TPa": [4.18, 1.05, 2.24], "longitudinal_sound_speed_km_per_s": 7.33, "transverse_sound_speed_km_per_s": 3.9, "mean_sound_speed_km_per_s": 4.36, "debye_temperature_K": 560, "minimum_lattice_thermal_conductivity_W_per_m_K": 1.6}, "ground_state": {"method": "r²SCAN", "program": "dft", "energy_above_hull_meV_per_atom": 41, "magnetic_order": "none"}, "run_times": {"this_property": ["r²SCAN relaxation in a fixed cell for the elastic constants, 9 runs (21 atoms, 80 k-points): from 17 s (4 steps) to 49 s (7 steps) on 16 vCPUs (AMD EPYC), summing to 5.2 min."]}}